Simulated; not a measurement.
{"material": "amorphous Ge₄₇S₃₀Te₂₃", "nominal_atomic_percent": {"Ge": 47.0, "S": 30.0, "Te": 23.0}, "how_its_cells_were_made": "A learned potential (a NEP) cooled 6 melts of about 100 atoms (starting temperature 1200 K) at 0.7 K/ps, under 0.3 GPa, and another, PET-MAD, annealed them. VASP, in r²SCAN+rVV10 without spin, then relaxed each glass's atoms and volume at 0 K. The melts were cooled under a load, which was chosen to bring six trial glasses near their measured densities. So fast a quench leaves more disorder than a real glass has, and the composition may really crystallise or unmix.", "cell": "Number 3 of 6. One cell's values scatter about the glass's.", "atoms_in_the_cell": {"Ge": 47, "S": 30, "Te": 23}, "structure": {"method": "A learned potential's quench, last relaxed in r²SCAN+rVV10 by our DFT code.", "cubic_cell_side_angstrom": 13.977, "positions_angstrom": {"Ge": [[7.26, 10.28, 13.23], [1.27, 5.4, 13.41], [2.44, 3.93, 9.38], [2.67, 2.82, 1.97], [13.86, 12.01, 4.66], [9.04, 2.62, 8.26], [4.8, 5.03, 11.22], [1.15, 4.78, 7.31], [5.29, 6.46, 7.4], [8.01, 7.93, 5.35], [10.49, 6.75, 7.38], [13.22, 9.32, 13.06], [6.38, 2.64, 2.48], [12.92, 3.87, 9.87], [5.32, 5.71, 3.45], [11.0, 2.25, 6.54], [9.81, 1.46, 3.76], [12.77, 12.05, 8.49], [1.08, 10.08, 7.28], [3.02, 13.03, 11.93], [9.76, 5.86, 13.19], [2.48, 9.21, 5.23], [1.62, 0.29, 10.22], [6.05, 9.15, 9.52], [4.53, 2.23, 12.41], [9.61, 2.55, 0.58], [0.98, 7.18, 1.26], [11.49, 11.23, 4.87], [1.99, 10.78, 1.17], [7.74, 12.67, 7.91], [9.35, 11.61, 6.14], [0.3, 3.41, 5.22], [3.28, 11.2, 10.31], [9.54, 9.37, 13.43], [5.05, 9.07, 0.07], [7.75, 3.91, 5.47], [8.23, 0.82, 11.64], [10.45, 10.55, 10.46], [9.08, 10.87, 2.51], [4.56, 8.16, 3.8], [9.38, 3.89, 11.54], [12.62, 7.9, 10.96], [4.53, 0.0, 8.67], [5.43, 11.73, 2.42], [1.67, 12.86, 2.91], [13.08, 4.69, 3.3], [12.42, 8.98, 5.18]], "S": [[13.32, 5.59, 8.36], [4.3, 11.73, 8.37], [1.15, 10.52, 13.01], [6.01, 9.36, 2.36], [10.33, 3.49, 4.63], [10.35, 1.95, 12.47], [13.27, 2.19, 6.85], [11.09, 11.79, 2.75], [2.58, 1.01, 8.26], [0.4, 9.72, 4.14], [10.31, 4.56, 1.07], [10.85, 0.3, 5.32], [13.04, 8.38, 1.13], [2.69, 8.62, 1.53], [4.3, 9.35, 11.05], [7.91, 11.06, 4.43], [4.66, 3.89, 9.16], [10.24, 8.34, 11.44], [4.13, 11.37, 0.39], [10.76, 1.09, 1.8], [0.61, 12.38, 6.82], [4.94, 0.14, 10.99], [7.51, 2.91, 10.75], [7.43, 2.36, 0.39], [5.69, 8.37, 5.92], [13.01, 9.01, 7.32], [8.28, 5.93, 6.73], [7.47, 4.85, 3.21], [10.49, 4.1, 9.54], [7.66, 1.1, 3.82]], "Te": [[11.31, 6.71, 4.76], [4.24, 4.8, 1.15], [3.48, 11.68, 4.56], [6.22, 0.71, 6.88], [7.69, 11.1, 10.78], [11.35, 11.3, 13.07], [9.12, 9.23, 7.51], [9.57, 8.38, 1.87], [7.96, 12.41, 0.7], [2.57, 7.08, 7.71], [2.25, 1.83, 4.37], [2.4, 6.39, 10.59], [3.77, 0.8, 0.77], [7.05, 6.55, 13.45], [13.05, 0.21, 10.07], [6.89, 6.69, 10.65], [12.72, 5.5, 12.28], [1.87, 2.56, 11.62], [1.26, 6.25, 3.68], [4.7, 4.43, 5.66], [9.65, 0.15, 9.26], [0.73, 10.4, 9.87], [0.31, 3.34, 0.97]]}}, "density": {"method": "The volume that VASP's r²SCAN+rVV10 gave after the learned potential's quench.", "known_error": "It was about 4% under the measured density in 32 chalcogenide glasses and films.", "g_per_cm3": 4.45}, "thermal_conductivity": {"method": "Calculated by the harmonic theory of Allen and Feldman, in r²SCAN+rVV10 without spin, by our plane-wave PAW DFT code. That relaxed the cell's atoms again at its volume, to 0.003 eV/Å, and found its force constants by perturbation theory, at 300 eV and Γ. They were interpolated to 4×4×4 wavevectors. The long-ranged forces of the Born charges are left out in this cell, and the levels there are smeared by 0.05 eV. A mode's diffusivity sums its couplings to the others by the heat flux, and we gave that sum's delta function a Gaussian's standard deviation of 0.45 meV, which is four spacings of the lower half of the modes. The modes have Bose–Einstein statistics, and the structure is frozen at every temperature. Anharmonicity, the long free paths of sound waves, any electrons' heat and a film's interfaces are left out.", "known_error": "It usually reads low, and it failed its check on changes. For about 35 chalcogenide glasses and films at room temperature, it gave a median of about 0.75 of the measured value, and 0.6 to 1.15 for eight in ten. Most bulk selenides read about 0.7, as did Ge₂Sb₂Te₅, the best-measured film, while one laboratory's films and two Te-rich glasses mostly read high. It followed the changes among bulk Ge–Ga–Se glasses, but among like tellurides it did worse than assuming none. Other temperatures are unchecked, and many such glasses soften or crystallise below 600 K.", "at_300_k_w_per_m_k": 0.17, "along_x_y_and_z_at_300_k_w_per_m_k": [0.188, 0.133, 0.188], "by_temperature_w_per_m_k": {"100 K": 0.153, "150 K": 0.162, "200 K": 0.167, "250 K": 0.169, "300 K": 0.17, "400 K": 0.171, "500 K": 0.172, "600 K": 0.172}, "notes_on_the_results": {"cautions": ["Its response to a field was very uneven, or off by over 10% by the program's estimate, so it was run again without the field."]}}, "run_times": ["r²SCAN+rVV10 relaxation, perturbation theory with a field and Allen–Feldman sums in our DFT code (100 atoms): 922 s on 16 vCPUs (AMD EPYC).", "r²SCAN+rVV10 relaxation, perturbation theory and Allen–Feldman sums in our DFT code (100 atoms): 456 s on 16 vCPUs (AMD EPYC)."]}